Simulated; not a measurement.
{"material": "amorphous P₂Zr₂O₉ on Si", "family": "amorphous insulators on silicon, germanium and other cubic channels", "design": {"channel": "Si", "host": "P", "guest": "Zr", "share": 0.5, "nitrogen": 0}, "what": "one periodic stack of amorphous P₂Zr₂O₉ and Si(001), with two interfaces", "formula": "Zr18O97P18Si88", "method": "A stack is periodic, with two abrupt interfaces on Si(001), and has no native oxide, interlayer, hydrogen or fixed charge. The insulator has just enough extra anions to take the electrons of the faces' cut bonds. The insulator was melted and quenched between the faces by the learned potential PET-MAD, with every mass set to 25 u, under restraints that keep the channel whole, its back bonds free of anions, the anions apart and the film unpolarised. Then r²SCAN relaxed it for up to about eight steps at one k-point, with the channel's inner planes held, and lined up the two sides by the potentials at their atoms. The insulator's edges are medians over 6 cells of the glass alone, which PET-MAD quenched and r²SCAN relaxed. They are from PBE0 with 1/ε∞ of exact exchange, in one snapshot of PET-MAD's zero-point and 300 K vibrations. The channel's edges are HSE06's at r²SCAN's lattice, with the valence edge raised as spin–orbit coupling raises r²SCAN's. The code is our DFT code, but for the channel's lattice and spin–orbit shift and the glass's ε∞, which are VASP's.", "check_against_measurements": {"summary": "This method failed its check, against internal photoemission from one group on 12 channels and photoemission from seven groups on silicon. Between channels, a change in the insulator's conduction edge over the channel's valence edge was 0.68 eV off (root mean square), where 0.5 was allowed and predicting no change gives 0.70. A change of insulator was 0.69 eV off for electrons, against 0.64, and 0.87 for holes, against 0.92. Without silica, both were about twice as far off as predicting no change. Against internal photoemission, the conduction edges of insulators other than silica lay 0.5 eV too low on silicon, on average, and 0.5 eV too high on germanium. Barriers for holes were 0.7 eV too high on average, and Al₂O₃'s and HfO₂'s on silicon 0.9 to 2.3 eV too high. Nine of the alloy channels weren't compared, SiGe among them. The channel's gap, which the barrier for electrons subtracts, is unchecked, as are the density, the permittivity and the bonds.", "properties": {}}, "caveats": ["The potential feels no long-range field, and it sets where the ions near the interface end up, and so the interface's dipole. Melting eight pairs again in r²SCAN moved their mean barriers by up to 0.7 eV, and the standard errors leave that out.", "A stack has a gap if r²SCAN gives it over 0.3 eV at its one k-point. The others are averaged in, and the mean is unsound if they are the majority.", "By our own rule, a cell is partly crystallised if its cations' strongest Bragg peak is over half a perfect crystal's. Glassy ones have 0.15 to 0.4 of it, and some lie between.", "The hybrid's gaps of these glasses can miss those of real films by about 2 eV either way. Silica's is 9.9 eV against a measured 8.9 (Afanas'ev and Stesmans, 2000)."], "against_photoemission": "This very pair wasn't compared. In the check's ZrO₂ on Si, the insulator's conduction edge over the channel's valence edge is 0.57 eV below the median of 3 series of measurements (whose values span 1.0 eV), and the barrier for holes is 0.30 eV above the median of 3 series of measurements (whose values span 0.6 eV). This design may miss by another amount.", "this_stack": {"electron_barrier_ev": 3.339, "hole_barrier_ev": 3.156, "r2scan_gap_at_one_k_point_ev": 0.028}, "mean_of_all_stacks": {"electron_barrier_ev": 2.319, "hole_barrier_ev": 4.177, "percent_with_a_gap": 80.0}, "partly_crystallised": false, "strongest_bragg_peak_of_the_cations": 0.244, "mean_atom_of_the_channel_faces": {"bonds_to_insulator_anions": 2.125, "bonds_to_insulator_cations": 0.0, "bonds_along_the_face": 0.0, "share_with_under_four_bonds": 0.0}, "largest_force_left_ev_angstrom": 0.26, "quench_ps": 13.8, "structure_from_learned_potential": {"lattice_angstrom": [[10.88, 0.0, 0.0], [0.0, 10.88, 0.0], [0.0, 0.0, 32.594]], "sites_fractional": [["Si", 0.0319, 0.0004, 0.416], ["Si", 0.2226, 0.2254, 0.4191], ["Si", 0.9685, 0.5761, 0.4318], ["Si", 0.2237, 0.711, 0.4165], ["Si", 0.5255, 0.0164, 0.4152], ["Si", 0.7379, 0.2146, 0.413], ["Si", 0.5462, 0.5055, 0.4222], ["Si", 0.7444, 0.7268, 0.4301], ["Si", 0.1268, 0.3653, 0.3745], ["Si", 0.3767, 0.128, 0.376], ["Si", 0.1358, 0.864, 0.3729], ["Si", 0.3825, 0.6077, 0.3808], ["Si", 0.6331, 0.3671, 0.3746], ["Si", 0.8825, 0.1069, 0.3749], ["Si", 0.6338, 0.8632, 0.377], ["Si", 0.8727, 0.6234, 0.3704], ["Si", 0.9969, 0.2467, 0.3343], ["Si", 0.2542, 0.0004, 0.3336], ["Si", 0.0, 0.751, 0.3324], ["Si", 0.2521, 0.4957, 0.3355], ["Si", 0.4982, 0.2523, 0.3336], ["Si", 0.7489, 0.9922, 0.3337], ["Si", 0.4972, 0.745, 0.3365], ["Si", 0.7487, 0.496, 0.3323], ["Si", 0.125, 0.125, 0.2921], ["Si", 0.375, 0.375, 0.2921], ["Si", 0.125, 0.625, 0.2921], ["Si", 0.375, 0.875, 0.2921], ["Si", 0.625, 0.125, 0.2921], ["Si", 0.875, 0.375, 0.2921], ["Si", 0.625, 0.625, 0.2921], ["Si", 0.875, 0.875, 0.2921], ["Si", 0.0, 0.0, 0.2503], ["Si", 0.25, 0.25, 0.2503], ["Si", 0.0, 0.5, 0.2503], ["Si", 0.25, 0.75, 0.2503], ["Si", 0.5, 0.0, 0.2503], ["Si", 0.75, 0.25, 0.2503], ["Si", 0.5, 0.5, 0.2503], ["Si", 0.75, 0.75, 0.2503], ["Si", 0.125, 0.375, 0.2086], ["Si", 0.375, 0.125, 0.2086], ["Si", 0.125, 0.875, 0.2086], ["Si", 0.375, 0.625, 0.2086], ["Si", 0.625, 0.375, 0.2086], ["Si", 0.875, 0.125, 0.2086], ["Si", 0.625, 0.875, 0.2086], ["Si", 0.875, 0.625, 0.2086], ["Si", 0.0, 0.25, 0.1669], ["Si", 0.25, 0.0, 0.1669], ["Si", 0.0, 0.75, 0.1669], ["Si", 0.25, 0.5, 0.1669], ["Si", 0.5, 0.25, 0.1669], ["Si", 0.75, 0.0, 0.1669], ["Si", 0.5, 0.75, 0.1669], ["Si", 0.75, 0.5, 0.1669], ["Si", 0.125, 0.125, 0.1252], ["Si", 0.375, 0.375, 0.1252], ["Si", 0.125, 0.625, 0.1252], ["Si", 0.375, 0.875, 0.1252], ["Si", 0.625, 0.125, 0.1252], ["Si", 0.875, 0.375, 0.1252], ["Si", 0.625, 0.625, 0.1252], ["Si", 0.875, 0.875, 0.1252], ["Si", 0.9929, 0.0098, 0.0847], ["Si", 0.2532, 0.2482, 0.081], ["Si", 0.0033, 0.4989, 0.0826], ["Si", 0.249, 0.752, 0.0825], ["Si", 0.497, 0.0004, 0.0806], ["Si", 0.7488, 0.2501, 0.0831], ["Si", 0.4927, 0.5056, 0.0856], ["Si", 0.7493, 0.7485, 0.0834], ["Si", 0.1282, 0.3778, 0.0393], ["Si", 0.377, 0.1246, 0.0353], ["Si", 0.1181, 0.8841, 0.046], ["Si", 0.3784, 0.6291, 0.0403], ["Si", 0.6114, 0.3738, 0.047], ["Si", 0.8741, 0.1326, 0.0387], ["Si", 0.6201, 0.8679, 0.0403], ["Si", 0.8787, 0.6243, 0.0421], ["Si", 0.0259, 0.2369, 0.9962], ["Si", 0.2186, 0.0152, 0.9989], ["Si", 0.9752, 0.7814, 0.0041], ["Si", 0.2761, 0.4847, 0.9997], ["Si", 0.4857, 0.2802, 0.9953], ["Si", 0.7624, 0.9804, 0.0022], ["Si", 0.5293, 0.7144, 0.9943], ["Si", 0.731, 0.5059, 0.0089], ["Zr", 0.907, 0.6759, 0.6039], ["P", 0.9525, 0.1544, 0.7995], ["O", 0.1491, 0.8593, 0.5281], ["O", 0.8557, 0.4611, 0.7361], ["O", 0.519, 0.7905, 0.7771], ["O", 0.086, 0.1158, 0.8001], ["O", 0.4338, 0.8661, 0.5327], ["O", 0.3265, 0.5381, 0.8886], ["O", 0.4695, 0.091, 0.6792], ["O", 0.0398, 0.8709, 0.8308], ["O", 0.3729, 0.6668, 0.7336], ["O", 0.1098, 0.4496, 0.9038], ["O", 0.0183, 0.2842, 0.6246], ["O", 0.6856, 0.2454, 0.6227], ["O", 0.7657, 0.4045, 0.975], ["O", 0.5085, 0.3675, 0.6821], ["O", 0.4404, 0.0456, 0.8918], ["O", 0.4205, 0.2777, 0.5213], ["Zr", 0.7775, 0.4038, 0.7893], ["O", 0.884, 0.7356, 0.5454], ["Zr", 0.5965, 0.3643, 0.5172], ["O", 0.5806, 0.479, 0.7482], ["P", 0.2946, 0.2316, 0.5085], ["O", 0.7698, 0.6696, 0.7291], ["P", 0.4933, 0.4537, 0.7885], ["O", 0.7497, 0.5696, 0.6003], ["O", 0.4439, 0.9677, 0.4522], ["O", 0.9005, 0.5823, 0.6701], ["O", 0.2335, 0.558, 0.9577], ["O", 0.2388, 0.9399, 0.5929], ["P", 0.7604, 0.1389, 0.7394], ["O", 0.6445, 0.6157, 0.4324], ["P", 0.403, 0.7117, 0.7768], ["O", 0.0458, 0.8172, 0.5971], ["O", 0.8035, 0.5695, 0.8163], ["Zr", 0.3162, 0.9118, 0.4934], ["P", 0.1633, 0.8373, 0.5743], ["O", 0.1456, 0.9259, 0.7434], ["O", 0.527, 0.5963, 0.6263], ["Zr", 0.8574, 0.195, 0.6354], ["O", 0.0015, 0.2936, 0.9494], ["O", 0.2628, 0.6257, 0.6491], ["O", 0.5785, 0.5038, 0.9081], ["Zr", 0.5151, 0.2198, 0.6424], ["O", 0.1755, 0.0455, 0.6764], ["O", 0.2912, 0.7689, 0.7967], ["O", 0.6298, 0.6761, 0.8523], ["P", 0.9834, 0.4292, 0.9318], ["O", 0.7739, 0.1699, 0.6942], ["O", 0.7695, 0.4284, 0.505], ["Zr", 0.6806, 0.8335, 0.7441], ["O", 0.6849, 0.0261, 0.7499], ["O", 0.611, 0.7235, 0.5696], ["O", 0.9959, 0.9203, 0.4553], ["O", 0.5718, 0.4924, 0.5598], ["Zr", 0.3451, 0.0061, 0.6438], ["O", 0.3919, 0.3706, 0.7803], ["P", 0.2075, 0.5964, 0.6083], ["O", 0.2362, 0.9423, 0.8732], ["O", 0.954, 0.4471, 0.4559], ["Zr", 0.4336, 0.706, 0.674], ["O", 0.6948, 0.4949, 0.6842], ["Zr", 0.8734, 0.9156, 0.8602], ["O", 0.7083, 0.2486, 0.7625], ["P", 0.8126, 0.5592, 0.7045], ["O", 0.1519, 0.6785, 0.8964], ["O", 0.1942, 0.2749, 0.5384], ["O", 0.484, 0.731, 0.9475], ["Zr", 0.6918, 0.3738, 0.9196], ["O", 0.984, 0.5209, 0.9648], ["O", 0.4309, 0.8245, 0.87], ["Zr", 0.1223, 0.857, 0.9184], ["O", 0.8823, 0.6813, 0.4551], ["O", 0.1123, 0.6154, 0.4295], ["O", 0.8388, 0.9016, 0.7101], ["O", 0.2764, 0.7708, 0.4573], ["P", 0.5513, 0.4934, 0.6982], ["O", 0.9013, 0.1227, 0.7542], ["P", 0.7607, 0.6898, 0.8364], ["O", 0.8779, 0.4214, 0.9013], ["O", 0.0579, 0.7573, 0.9651], ["O", 0.4454, 0.8446, 0.6294], ["O", 0.2656, 0.2843, 0.4639], ["O", 0.694, 0.0371, 0.9635], ["O", 0.8733, 0.0805, 0.8285], ["O", 0.629, 0.1204, 0.4283], ["O", 0.0438, 0.8527, 0.6795], ["P", 0.161, 0.9221, 0.6978], ["O", 0.6779, 0.1925, 0.5287], ["P", 0.9061, 0.9001, 0.6704], ["O", 0.8447, 0.8117, 0.6403], ["O", 0.1221, 0.126, 0.987], ["P", 0.3774, 0.9529, 0.8636], ["O", 0.2782, 0.8532, 0.6841], ["O", 0.8649, 0.8763, 0.9908], ["O", 0.8473, 0.7271, 0.871], ["P", 0.6146, 0.5974, 0.5899], ["O", 0.2426, 0.9387, 0.9577], ["O", 0.4769, 0.0672, 0.6], ["Zr", 0.5381, 0.9001, 0.5795], ["O", 0.4424, 0.589, 0.8027], ["O", 0.3685, 0.9965, 0.8191], ["O", 0.6992, 0.988, 0.5665], ["P", 0.7674, 0.0935, 0.5449], ["P", 0.8817, 0.3516, 0.4874], ["O", 0.9736, 0.9488, 0.9091], ["O", 0.2847, 0.0935, 0.505], ["Zr", 0.8808, 0.8493, 0.4989], ["Zr", 0.1815, 0.3077, 0.6002], ["O", 0.7668, 0.7984, 0.8051], ["O", 0.068, 0.5746, 0.6064], ["O", 0.639, 0.6125, 0.9909], ["O", 0.5274, 0.4297, 0.4643], ["O", 0.6, 0.4213, 0.8173], ["O", 0.1286, 0.1117, 0.4287], ["O", 0.7031, 0.9582, 0.8793], ["O", 0.375, 0.38, 0.985], ["O", 0.9245, 0.2927, 0.8051], ["O", 0.5587, 0.253, 0.953], ["O", 0.2618, 0.4762, 0.5913], ["Zr", 0.6178, 0.0817, 0.9095], ["Zr", 0.4871, 0.6517, 0.8912], ["O", 0.3128, 0.2187, 0.6261], ["O", 0.2382, 0.7063, 0.5772], ["O", 0.8049, 0.2748, 0.4522], ["O", 0.5748, 0.7942, 0.6973], ["O", 0.7264, 0.8322, 0.4649], ["O", 0.6903, 0.2274, 0.8845], ["Zr", 0.1816, 0.9379, 0.8056], ["P", 0.2054, 0.5582, 0.9108], ["O", 0.8389, 0.0308, 0.51], ["O", 0.8617, 0.1494, 0.5742], ["O", 0.9203, 0.0236, 0.6491]]}, "structure_after_r2scan": {"lattice_angstrom": [[10.88, 0.0, 0.0], [0.0, 10.88, 0.0], [0.0, 0.0, 32.594]], "sites_fractional": [["Si", 0.0153, 0.0187, 0.4159], ["Si", 0.1974, 0.2527, 0.4174], ["Si", 0.9447, 0.6139, 0.4349], ["Si", 0.2077, 0.7329, 0.4193], ["Si", 0.5149, 0.0481, 0.4177], ["Si", 0.7349, 0.2373, 0.4138], ["Si", 0.5242, 0.5255, 0.4207], ["Si", 0.6976, 0.7644, 0.4351], ["Si", 0.0959, 0.3969, 0.3717], ["Si", 0.3643, 0.1496, 0.3772], ["Si", 0.1244, 0.8781, 0.3735], ["Si", 0.3627, 0.6207, 0.3805], ["Si", 0.6247, 0.3841, 0.3755], ["Si", 0.8699, 0.1208, 0.3736], ["Si", 0.6172, 0.8832, 0.379], ["Si", 0.9317, 0.564, 0.3679], ["Si", 0.9954, 0.247, 0.3326], ["Si", 0.2546, 0.0055, 0.3347], ["Si", 0.001, 0.7465, 0.3336], ["Si", 0.2498, 0.4979, 0.3341], ["Si", 0.4994, 0.2573, 0.334], ["Si", 0.7464, 0.9938, 0.334], ["Si", 0.4937, 0.7494, 0.3373], ["Si", 0.754, 0.4983, 0.3336], ["Si", 0.125, 0.125, 0.2921], ["Si", 0.375, 0.375, 0.2921], ["Si", 0.125, 0.625, 0.2921], ["Si", 0.375, 0.875, 0.2921], ["Si", 0.625, 0.125, 0.2921], ["Si", 0.875, 0.375, 0.2921], ["Si", 0.625, 0.625, 0.2921], ["Si", 0.875, 0.875, 0.2921], ["Si", 0.0, 0.0, 0.2503], ["Si", 0.25, 0.25, 0.2503], ["Si", 0.0, 0.5, 0.2503], ["Si", 0.25, 0.75, 0.2503], ["Si", 0.5, 0.0, 0.2503], ["Si", 0.75, 0.25, 0.2503], ["Si", 0.5, 0.5, 0.2503], ["Si", 0.75, 0.75, 0.2503], ["Si", 0.125, 0.375, 0.2086], ["Si", 0.375, 0.125, 0.2086], ["Si", 0.125, 0.875, 0.2086], ["Si", 0.375, 0.625, 0.2086], ["Si", 0.625, 0.375, 0.2086], ["Si", 0.875, 0.125, 0.2086], ["Si", 0.625, 0.875, 0.2086], ["Si", 0.875, 0.625, 0.2086], ["Si", 0.0, 0.25, 0.1669], ["Si", 0.25, 0.0, 0.1669], ["Si", 0.0, 0.75, 0.1669], ["Si", 0.25, 0.5, 0.1669], ["Si", 0.5, 0.25, 0.1669], ["Si", 0.75, 0.0, 0.1669], ["Si", 0.5, 0.75, 0.1669], ["Si", 0.75, 0.5, 0.1669], ["Si", 0.125, 0.125, 0.1252], ["Si", 0.375, 0.375, 0.1252], ["Si", 0.125, 0.625, 0.1252], ["Si", 0.375, 0.875, 0.1252], ["Si", 0.625, 0.125, 0.1252], ["Si", 0.875, 0.375, 0.1252], ["Si", 0.625, 0.625, 0.1252], ["Si", 0.875, 0.875, 0.1252], ["Si", 0.9909, 0.0115, 0.0847], ["Si", 0.2525, 0.2496, 0.0812], ["Si", 0.0026, 0.5002, 0.083], ["Si", 0.2477, 0.7536, 0.0832], ["Si", 0.4966, 0.0015, 0.0811], ["Si", 0.7482, 0.2513, 0.0835], ["Si", 0.4918, 0.508, 0.0858], ["Si", 0.7483, 0.7504, 0.0837], ["Si", 0.1285, 0.3811, 0.0397], ["Si", 0.3787, 0.1275, 0.0359], ["Si", 0.1186, 0.886, 0.047], ["Si", 0.3779, 0.6339, 0.041], ["Si", 0.6118, 0.3758, 0.0481], ["Si", 0.8729, 0.1359, 0.0388], ["Si", 0.6197, 0.8707, 0.041], ["Si", 0.8795, 0.6283, 0.0432], ["Si", 0.0278, 0.2383, 0.9975], ["Si", 0.2203, 0.0169, 0.0006], ["Si", 0.9741, 0.7861, 0.0047], ["Si", 0.2778, 0.4882, 0.0011], ["Si", 0.4874, 0.2849, 0.9965], ["Si", 0.7605, 0.9841, 0.0027], ["Si", 0.53, 0.7183, 0.9956], ["Si", 0.7313, 0.51, 0.0106], ["Zr", 0.8927, 0.6969, 0.6019], ["P", 0.947, 0.1763, 0.8009], ["O", 0.1361, 0.8836, 0.527], ["O", 0.8373, 0.4793, 0.7314], ["O", 0.5107, 0.8102, 0.7768], ["O", 0.0814, 0.1401, 0.8001], ["O", 0.4065, 0.899, 0.5349], ["O", 0.3329, 0.5436, 0.8903], ["O", 0.4447, 0.1257, 0.6775], ["O", 0.0355, 0.8934, 0.8292], ["O", 0.3595, 0.6959, 0.732], ["O", 0.117, 0.4535, 0.9061], ["O", 0.9959, 0.3134, 0.6265], ["O", 0.6651, 0.2685, 0.6256], ["O", 0.7694, 0.4092, 0.977], ["O", 0.4791, 0.4029, 0.6775], ["O", 0.4383, 0.0527, 0.8938], ["O", 0.3892, 0.3005, 0.5199], ["Zr", 0.772, 0.4258, 0.7868], ["O", 0.867, 0.7627, 0.543], ["Zr", 0.5612, 0.3904, 0.5155], ["O", 0.5592, 0.5044, 0.7438], ["P", 0.2614, 0.2585, 0.5073], ["O", 0.7557, 0.6896, 0.7258], ["P", 0.4816, 0.4759, 0.7856], ["O", 0.7293, 0.6011, 0.5965], ["O", 0.4383, 0.0038, 0.4565], ["O", 0.8825, 0.6009, 0.6658], ["O", 0.2395, 0.5651, 0.9593], ["O", 0.2161, 0.9638, 0.5934], ["P", 0.7514, 0.1568, 0.741], ["O", 0.6204, 0.6374, 0.4324], ["P", 0.3927, 0.7345, 0.7755], ["O", 0.0299, 0.8346, 0.5951], ["O", 0.8034, 0.5894, 0.8141], ["Zr", 0.2996, 0.9418, 0.4923], ["P", 0.148, 0.8598, 0.5728], ["O", 0.1303, 0.9475, 0.7436], ["O", 0.5088, 0.6337, 0.6231], ["Zr", 0.8388, 0.2201, 0.6362], ["O", 0.0057, 0.2946, 0.9505], ["O", 0.2433, 0.6576, 0.6484], ["O", 0.5886, 0.5193, 0.9088], ["Zr", 0.49, 0.2501, 0.6393], ["O", 0.1553, 0.0753, 0.6778], ["O", 0.2824, 0.7919, 0.7963], ["O", 0.6285, 0.6924, 0.8508], ["P", 0.9909, 0.4321, 0.9341], ["O", 0.7695, 0.1896, 0.6963], ["O", 0.7268, 0.4444, 0.4953], ["Zr", 0.67, 0.8543, 0.7428], ["O", 0.6723, 0.0456, 0.7505], ["O", 0.5921, 0.7569, 0.5657], ["O", 0.974, 0.9455, 0.4563], ["O", 0.5487, 0.5245, 0.5571], ["Zr", 0.3206, 0.0392, 0.6423], ["O", 0.3826, 0.3879, 0.781], ["P", 0.1945, 0.6217, 0.6072], ["O", 0.2324, 0.9531, 0.8741], ["O", 0.9313, 0.5015, 0.4674], ["Zr", 0.4179, 0.738, 0.6722], ["O", 0.6744, 0.5193, 0.6801], ["Zr", 0.8748, 0.935, 0.861], ["O", 0.6997, 0.2669, 0.7641], ["P", 0.7945, 0.5793, 0.7004], ["O", 0.1568, 0.6832, 0.8979], ["O", 0.1648, 0.3051, 0.5379], ["O", 0.4863, 0.738, 0.9486], ["Zr", 0.6971, 0.3848, 0.9206], ["O", 0.9936, 0.5196, 0.9685], ["O", 0.4259, 0.8337, 0.8702], ["Zr", 0.125, 0.8616, 0.9195], ["O", 0.8465, 0.7254, 0.4453], ["O", 0.0871, 0.6611, 0.4388], ["O", 0.8248, 0.9255, 0.7082], ["O", 0.2804, 0.7945, 0.4565], ["P", 0.5313, 0.5235, 0.6944], ["O", 0.8893, 0.1342, 0.7576], ["P", 0.7584, 0.7096, 0.834], ["O", 0.8847, 0.4299, 0.9039], ["O", 0.0574, 0.7617, 0.9659], ["O", 0.4304, 0.8807, 0.6292], ["O", 0.2317, 0.3133, 0.4631], ["O", 0.691, 0.0407, 0.9641], ["O", 0.8755, 0.1077, 0.8335], ["O", 0.6265, 0.1455, 0.4315], ["O", 0.0296, 0.8784, 0.6784], ["P", 0.1446, 0.9495, 0.6978], ["O", 0.651, 0.2234, 0.5296], ["P", 0.8919, 0.9235, 0.6683], ["O", 0.832, 0.8316, 0.639], ["O", 0.123, 0.1265, 0.9887], ["P", 0.3737, 0.9633, 0.8646], ["O", 0.2632, 0.8848, 0.6835], ["O", 0.8628, 0.8791, 0.9918], ["O", 0.8455, 0.7461, 0.8686], ["P", 0.5944, 0.631, 0.5862], ["O", 0.2454, 0.9399, 0.9594], ["O", 0.4532, 0.1005, 0.598], ["Zr", 0.5196, 0.9329, 0.5788], ["O", 0.4285, 0.6097, 0.8004], ["O", 0.3653, 0.0127, 0.8208], ["O", 0.6822, 0.0212, 0.5681], ["P", 0.7454, 0.1281, 0.5453], ["P", 0.858, 0.3859, 0.4878], ["O", 0.976, 0.954, 0.9105], ["O", 0.2496, 0.1207, 0.5035], ["Zr", 0.8518, 0.8821, 0.4992], ["Zr", 0.1552, 0.3396, 0.5998], ["O", 0.7608, 0.8173, 0.8027], ["O", 0.0553, 0.5937, 0.6041], ["O", 0.6391, 0.6157, 0.9926], ["O", 0.4907, 0.4523, 0.4623], ["O", 0.5938, 0.4491, 0.813], ["O", 0.1109, 0.1327, 0.4266], ["O", 0.7024, 0.9717, 0.8796], ["O", 0.3769, 0.3842, 0.9866], ["O", 0.9185, 0.3154, 0.8038], ["O", 0.5622, 0.2621, 0.9542], ["O", 0.2538, 0.5017, 0.5922], ["Zr", 0.6164, 0.0934, 0.9102], ["Zr", 0.4911, 0.6626, 0.8914], ["O", 0.2829, 0.2433, 0.6241], ["O", 0.2249, 0.7304, 0.5757], ["O", 0.8298, 0.3017, 0.4465], ["O", 0.5603, 0.8202, 0.6966], ["O", 0.6848, 0.8531, 0.4745], ["O", 0.6914, 0.2395, 0.8858], ["Zr", 0.1777, 0.9612, 0.8051], ["P", 0.2117, 0.5634, 0.9123], ["O", 0.8145, 0.0651, 0.5097], ["O", 0.8401, 0.1865, 0.5737], ["O", 0.9028, 0.0459, 0.6461]]}, "definitions": "The barrier for holes is the channel's valence edge less the insulator's, and that for electrons is the insulator's conduction edge less the channel's. By our own rule, the glass's valence edge passes over one filled level for every 20 anions, which in oxides usually puts it 0.2 to 0.7 eV under the highest, and with nitrogen can put it further. Its conduction edge passes over up to as many empty levels that are spread over fewer than ten atoms.", "run_times": ["r²SCAN and HSE06 on the channel's crystal in our DFT code (8 atoms): 26 s on 16 vCPUs (Intel Xeon).", "melt, quench and vibrations of the glass with PET-MAD, 6 runs (104 atoms): 822 to 900 s each on 4 vCPUs (Intel Xeon).", "r²SCAN relaxation of the glass in our DFT code, 6 runs (104 atoms): 122 to 902 s each on 16 vCPUs (AMD EPYC, Intel Xeon).", "levels of the glass in our DFT code, once with HSE06 and twice with dielectric-dependent PBE0, 6 runs (104 atoms): 188 to 591 s each on 16 vCPUs (AMD EPYC, Intel Xeon).", "melt and quench of the insulator on the channel with PET-MAD, 10 runs (221 atoms): 608 to 1,240 s each on 16 vCPUs (AMD EPYC, Intel Xeon).", "r²SCAN relaxation of the stack in our DFT code, 10 runs (221 atoms): 130 to 341 s each on 16 vCPUs (AMD EPYC, Intel Xeon)."]}